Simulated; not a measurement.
{"material": "amorphous SiO₂/largely crystalline HfO₂ with an oxide layer of Ba, at 3.6×10¹⁴ cations/cm²", "family": "thinner and thicker dipole layers between amorphous silica and largely crystalline hafnia", "design": {"dopant": "Ba", "codopant": null, "share": 50, "cations": 4}, "added_cations_1e14_per_cm2": {"Ba": 3.63}, "method": "Learned potentials made this structure. NEP89 quenched the two films, and PET-MAD relaxed them, and then, with every mass set to 25 u, melted the middle of the stack at 5000 K, held it at 3200 K for 4.5 ps, cooled it to 1400 K in 9 ps and then to 100 K, and relaxed it. r²SCAN at 500 eV (PAW, Γ point, dipole correction) then relaxed it for up to 12 steps, towards 0.12 eV/Å. Atoms tagged 0 stayed where the potentials put them, and those tagged 2 moved as one body. The undoped stacks' and crystalline oxides' values were calculated beforehand in the DFT code, with the same PAW files. A threshold shift is the vacuum step of a blank, which is the same stack with a layer of HfO₂, less this stack's. The blank's layer has as many cations as this one. What HSE06 adds to the blank is taken from a blank with eight. No cell was tested for whether bonds still join the silica to the hafnia.", "check_against_measurements": "At this dose the method failed its check. With La, Al and Y, mean shifts from the blank were 0.165 V off, where predicting no shift gives 0.166, though the three came out in the measured order. From the stack with no layer, which wasn't the check's zero, they were 0.05 V off. The measured values were interpolated or scaled from other doses, and the other elements and quantities are unchecked at this one. No measured shift was compared for Ba.", "limits": "There is no silicon channel, gate metal or fixed charge, and the layer was put at the interface by hand. The potentials have no explicit long-range electrostatics. PET-MAD's energies favour large dipoles more than r²SCAN's do, so it probably exaggerates differences between layers. The slab's free faces can set its gap. The melt's height is fixed by an assumed volume for each oxide, which the added thickness mostly repeats.", "note": "This is one small glass. Its step scatters from glass to glass by 0.6 to 1.2 V, depending on the layer, so only the mean of many is a prediction. A state's shares are as the DFT code divides it among the atoms, and another division would give other shares.", "zero_of_the_shifts": "The blank only adds HfO₂ to HfO₂, which should shift nothing, yet its vacuum step lies 0.21 ± 0.05 V from that of the stack with no layer, for an unknown cause. So the zero of these shifts is unsure by about that much, and those from the blank were mostly more negative than the measured ones.", "threshold_shift_of_all_cells_V": {"mean": -0.871, "standard_error": 0.087, "cells": 127, "mean_from_the_stack_with_no_layer": -0.658}, "r2SCAN": {"vacuum_step_hafnia_less_silica_eV": -1.36, "slab_gap_eV": 3.897, "highest_filled_state_shares": {"O": 0.92, "Si": 0.0, "Hf": 0.05, "Ba": 0.03}, "lowest_empty_state_shares": {"O": 0.43, "Si": 0.0, "Hf": 0.57, "Ba": 0.0}, "threshold_shift_V": -0.3, "largest_force_left_eV_per_angstrom": 0.103, "dopants": {"Ba": {"effective_coordination_number": 5.18, "oxygen_bond_angstrom": 2.672, "share_of_its_oxygens_on_Si": 0.5, "share_of_its_oxygens_on_Hf": 0.65}}, "Si_O_Si_bridges": 44, "oxygens_on_one_Si": 8, "O_O_bonds": 0}, "structure_from_the_learned_potentials": {"cell_angstrom": [10.5, 10.5, 28.0], "elements": "O Si O O O O Si O O O Si O O O Si O O Si O Si O Si O O O Si O Si Si O Si Si O O O O Si O O O O O Si O O O O O Si Si Si Si O O O O O O O O Si O O Si Si Si O O Si O Si O O Hf O Hf Hf Hf Hf O Hf O Hf Hf O O Hf O Hf O Hf O Hf O O Hf O O O Hf O Hf O O O O O O O O O O Hf O O O O O O O O O O O Hf Hf Hf O Hf O O Hf O O O O Hf O Hf O Hf O O O Ba Ba O O O Ba O Ba", "tags": "01010000100110100100010101110100001000111101111011010101101111101001001111221122122112121211222211111221222112212122211112221221111212111222212111111111", "positions_angstrom": [[2.121, 7.28, 5.184], [6.511, 8.73, 9.878], [10.264, 1.556, 7.919], [3.647, 1.138, 14.421], [2.691, 8.242, 7.673], [8.355, 8.876, 6.738], [4.831, 10.38, 6.067], [0.05, 10.174, 5.958], [5.457, 2.307, 15.547], [6.27, 8.581, 8.306], [0.687, 0.964, 6.695], [1.392, 7.711, 12.519], [1.235, 3.16, 10.053], [10.127, 7.461, 5.555], [0.491, 8.955, 13.115], [0.096, 8.623, 7.97], [5.405, 4.219, 6.333], [6.024, 5.688, 10.035], [1.073, 3.748, 7.523], [0.381, 2.865, 8.678], [3.674, 9.359, 5.489], [8.729, 4.095, 10.383], [3.021, 3.514, 5.66], [7.956, 9.325, 10.299], [0.8, 4.905, 5.2], [4.912, 2.292, 14.035], [6.069, 1.799, 12.993], [3.11, 10.271, 13.61], [0.868, 6.426, 5.767], [7.567, 5.15, 9.943], [1.425, 3.586, 5.948], [3.498, 0.993, 8.29], [4.831, 1.484, 5.593], [4.603, 10.494, 7.66], [8.36, 0.831, 12.164], [6.742, 6.724, 6.576], [9.913, 8.779, 6.508], [4.023, 2.496, 7.892], [3.193, 0.4, 9.75], [2.132, 5.535, 11.253], [1.476, 10.205, 13.616], [5.261, 5.056, 11.331], [6.857, 8.356, 6.82], [3.302, 8.225, 10.836], [10.147, 8.4, 14.325], [9.366, 3.42, 9.091], [6.272, 7.239, 10.482], [1.055, 6.288, 7.386], [2.065, 7.164, 11.146], [5.193, 4.953, 13.006], [1.317, 7.613, 8.276], [8.426, 9.766, 11.814], [0.813, 2.128, 5.545], [10.035, 9.413, 11.883], [2.126, 0.716, 7.437], [3.609, 0.049, 12.134], [1.069, 3.565, 12.763], [6.137, 9.443, 5.824], [7.966, 3.196, 11.486], [1.16, 7.37, 9.835], [3.841, 9.781, 10.754], [9.993, 4.898, 11.09], [4.759, 6.336, 13.72], [5.452, 5.758, 6.947], [7.663, 2.18, 12.725], [3.242, 7.932, 6.155], [4.287, 6.706, 6.34], [5.411, 9.734, 10.465], [4.372, 2.923, 6.349], [5.309, 5.519, 8.553], [1.046, 4.242, 11.351], [7.585, 8.934, 12.871], [1.79, 7.512, 18.277], [7.767, 4.242, 15.346], [2.642, 3.31, 20.795], [4.393, 4.724, 21.281], [4.49, 7.53, 15.342], [9.661, 3.909, 18.47], [4.392, 9.972, 21.295], [6.147, 5.836, 21.001], [5.887, 8.735, 18.18], [9.641, 3.306, 20.799], [0.892, 4.722, 21.281], [2.605, 9.309, 18.508], [1.142, 4.597, 19.189], [2.642, 0.584, 20.999], [9.294, 7.57, 18.864], [4.391, 8.598, 22.766], [9.688, 0.497, 18.255], [7.888, 3.349, 22.754], [4.382, 0.924, 16.718], [4.256, 3.653, 13.441], [9.643, 2.056, 22.383], [2.642, 8.558, 20.811], [4.389, 3.352, 22.752], [0.893, 9.97, 21.295], [0.431, 2.197, 18.555], [9.394, 3.743, 16.525], [4.693, 2.094, 18.367], [2.891, 5.818, 18.143], [6.171, 8.099, 16.254], [7.894, 4.722, 21.285], [0.892, 6.156, 22.812], [7.32, 7.311, 18.694], [4.393, 0.913, 22.811], [6.139, 3.312, 20.797], [6.14, 8.56, 20.811], [9.82, 5.96, 17.983], [7.847, 4.665, 19.229], [0.893, 0.912, 22.813], [0.895, 3.351, 22.752], [8.258, 2.122, 18.562], [2.643, 7.303, 22.39], [4.681, 7.099, 18.409], [7.898, 6.156, 22.815], [9.642, 0.579, 21.004], [6.144, 0.584, 21.001], [3.902, 9.314, 16.847], [8.359, 2.584, 14.124], [7.706, 10.124, 19.205], [0.843, 10.028, 19.194], [9.644, 5.834, 20.997], [9.64, 8.556, 20.81], [4.392, 6.157, 22.81], [6.174, 5.56, 18.504], [7.891, 9.97, 21.297], [6.143, 2.06, 22.382], [9.482, 8.911, 17.554], [2.385, 2.724, 18.664], [6.439, 4.952, 16.708], [2.53, 3.955, 17.196], [2.643, 2.061, 22.381], [4.461, 9.879, 19.247], [2.641, 5.836, 20.996], [6.188, 0.216, 17.317], [9.746, 0.759, 16.404], [6.508, 1.395, 18.986], [7.893, 0.911, 22.816], [9.644, 7.302, 22.39], [0.893, 8.598, 22.766], [6.144, 7.305, 22.392], [8.767, 5.75, 14.798], [7.888, 8.596, 22.768], [4.363, 4.724, 19.158], [0.448, 6.466, 15.736], [8.323, 6.563, 12.57], [6.672, 4.606, 13.554], [3.176, 6.396, 16.238], [2.551, 0.904, 17.588], [0.567, 2.337, 14.908], [3.746, 8.958, 14.208], [8.066, 9.735, 15.283]]}, "structure_after_r2SCAN": {"cell_angstrom": [10.5, 10.5, 28.0], "elements": "O Si O O O O Si O O O Si O O O Si O O Si O Si O Si O O O Si O Si Si O Si Si O O O O Si O O O O O Si O O O O O Si Si Si Si O O O O O O O O Si O O Si Si Si O O Si O Si O O Hf O Hf Hf Hf Hf O Hf O Hf Hf O O Hf O Hf O Hf O Hf O O Hf O O O Hf O Hf O O O O O O O O O O Hf O O O O O O O O O O O Hf Hf Hf O Hf O O Hf O O O O Hf O Hf O Hf O O O Ba Ba O O O Ba O Ba", "tags": "01010000100110100100010101110100001000111101111011010101101111101001001111221122122112121211222211111221222112212122211112221221111212111222212111111111", "positions_angstrom": [[2.121, 7.28, 5.184], [6.556, 8.692, 9.866], [10.264, 1.556, 7.919], [3.814, 1.027, 14.386], [2.691, 8.242, 7.673], [8.355, 8.876, 6.738], [4.831, 10.38, 6.067], [0.05, 10.174, 5.958], [5.722, 2.085, 15.449], [6.27, 8.581, 8.306], [0.687, 0.964, 6.695], [1.47, 7.708, 12.478], [1.257, 3.14, 10.034], [10.127, 7.461, 5.555], [0.562, 8.972, 13.007], [0.096, 8.623, 7.97], [5.405, 4.219, 6.333], [6.076, 5.673, 10.017], [1.073, 3.748, 7.523], [0.381, 2.865, 8.678], [3.674, 9.359, 5.489], [8.794, 4.165, 10.351], [3.021, 3.514, 5.66], [8.055, 9.208, 10.181], [0.8, 4.905, 5.2], [5.088, 2.167, 13.974], [6.204, 1.717, 12.87], [3.212, 10.179, 13.581], [0.868, 6.426, 5.767], [7.646, 5.222, 9.881], [1.425, 3.586, 5.948], [3.498, 0.993, 8.29], [4.831, 1.484, 5.593], [4.603, 10.494, 7.66], [8.45, 0.869, 11.798], [6.742, 6.724, 6.576], [9.913, 8.779, 6.508], [4.023, 2.496, 7.892], [3.231, 0.391, 9.754], [2.212, 5.529, 11.193], [1.575, 10.176, 13.564], [5.397, 4.942, 11.31], [6.857, 8.356, 6.82], [3.374, 8.21, 10.777], [10.146, 8.436, 14.175], [9.388, 3.454, 9.063], [6.256, 7.223, 10.495], [1.055, 6.288, 7.386], [2.139, 7.155, 11.104], [5.37, 4.852, 12.983], [1.317, 7.613, 8.276], [8.552, 9.774, 11.641], [0.813, 2.128, 5.545], [10.17, 9.463, 11.743], [2.126, 0.716, 7.437], [3.722, -0.012, 12.118], [1.187, 3.566, 12.718], [6.137, 9.443, 5.824], [8.019, 3.284, 11.452], [1.184, 7.383, 9.835], [3.924, 9.762, 10.713], [10.073, 4.929, 11.063], [4.956, 6.274, 13.624], [5.452, 5.758, 6.947], [7.788, 2.127, 12.57], [3.242, 7.932, 6.155], [4.287, 6.706, 6.34], [5.5, 9.744, 10.45], [4.372, 2.923, 6.349], [5.309, 5.519, 8.553], [1.117, 4.244, 11.313], [7.715, 9.026, 12.766], [2.151, 7.29, 18.176], [8.09, 4.068, 15.223], [2.99, 3.054, 20.69], [4.74, 4.468, 21.176], [4.689, 7.442, 15.262], [9.988, 3.701, 18.356], [4.74, 9.716, 21.189], [6.495, 5.58, 20.895], [6.234, 8.506, 17.984], [9.989, 3.051, 20.694], [1.24, 4.466, 21.176], [2.943, 9.085, 18.436], [1.511, 4.364, 19.065], [2.99, 0.328, 20.893], [9.602, 7.365, 18.745], [4.739, 8.342, 22.661], [10.046, 0.277, 18.135], [8.236, 3.093, 22.648], [4.675, 0.744, 16.661], [4.43, 3.56, 13.457], [9.991, 1.8, 22.278], [2.989, 8.302, 20.706], [4.737, 3.096, 22.646], [1.241, 9.714, 21.189], [0.758, 1.986, 18.451], [9.642, 3.489, 16.451], [5.023, 1.872, 18.309], [3.218, 5.58, 17.967], [6.467, 7.996, 16.02], [8.242, 4.466, 21.179], [1.24, 5.9, 22.706], [7.636, 7.086, 18.514], [4.741, 0.657, 22.706], [6.487, 3.056, 20.692], [6.488, 8.304, 20.706], [10.168, 5.763, 17.879], [8.19, 4.439, 19.126], [1.241, 0.656, 22.707], [1.243, 3.095, 22.646], [8.592, 1.872, 18.472], [2.991, 7.047, 22.285], [5.029, 6.855, 18.153], [8.246, 5.9, 22.709], [9.99, 0.323, 20.898], [6.492, 0.329, 20.895], [4.208, 9.112, 16.745], [8.524, 2.374, 13.995], [8.054, 9.866, 19.081], [1.168, 9.781, 19.1], [9.992, 5.578, 20.891], [9.988, 8.3, 20.704], [4.74, 5.902, 22.705], [6.508, 5.322, 18.405], [8.239, 9.714, 21.191], [6.491, 1.804, 22.276], [9.855, 8.657, 17.4], [2.711, 2.511, 18.578], [6.786, 4.726, 16.622], [2.9, 3.68, 17.061], [2.991, 1.805, 22.275], [4.828, 9.618, 19.137], [2.989, 5.581, 20.89], [6.49, 0.026, 17.213], [10.151, 0.573, 16.298], [6.846, 1.155, 18.904], [8.241, 0.655, 22.711], [9.992, 7.047, 22.285], [1.241, 8.342, 22.661], [6.492, 7.049, 22.287], [9.156, 5.523, 14.672], [8.236, 8.34, 22.662], [4.684, 4.52, 19.052], [0.688, 6.665, 15.647], [8.389, 6.599, 12.617], [6.842, 4.521, 13.56], [3.393, 6.217, 16.074], [2.87, 0.669, 17.548], [0.944, 2.323, 14.882], [3.77, 8.83, 14.175], [8.208, 9.95, 15.116]]}, "run_times": ["melt and quench of 2 cells with the learned potential PET-MAD, 64 runs (152 atoms): 2,449 to 5,325 s each on 4 vCPUs (AMD EPYC, Intel Xeon).", "r²SCAN relaxation, 127 runs (152 atoms): 85 to 1,193 s each on 16 vCPUs (AMD EPYC, Intel Xeon).", "HSE06 single point, 4 runs (152 atoms): 328 to 542 s each on 16 vCPUs (AMD EPYC)."]}